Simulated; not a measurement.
{"material": "amorphous Sb₄₀Ge₂₈Te₃₂", "family": "infrared chalcogenide glasses", "design": {"base": "Ge", "second": "Sb", "second_percent": 40, "third": "Te", "third_percent": 32, "fourth": null, "fourth_percent": 0}, "nominal_atomic_percent": {"Ge": 28.0, "Sb": 40.0, "Te": 32.0}, "method": "One cell of this glass, which learned potentials quenched from the melt and DFT then relaxed. One cell's values scatter about the glass's. The melts were cooled under a load, which was chosen to bring six trial glasses near their measured densities. So fast a quench leaves more disorder than a real glass has, and the composition may really crystallise or unmix. VASP then calculated the cells in r²SCAN+rVV10 at one k-point, without spin. A cell counts as relaxed if no force is over 0.15 eV/Å. A learned potential proposes how the ions follow a strain or a field, and directions in which it slides are pinned. That can leave one cell's modulus a fifth too high. The moduli are Voigt's averages, an upper bound. Neighbours are counted within 0.4 Å of the sum of their covalent radii but not across four-membered rings, and their means are over the atoms. The mean bond length averages each kind of bond's median. The formation energy is from the elements' crystals and molecules, whose runs had their own cutoff and k-meshes, with no correction. The electrons' responses are plain r²SCAN's. The spectrum is of independent electrons on a finer mesh, with the empty bands raised by HSE06's shift. Tauc's line is fitted where α is 100,000 to 400,000 per cm. The index is at 1550 nm, from that spectrum alone. The index leaves out the defects' absorption, below the Tauc gap or under 0.25 eV in r²SCAN. A nearly gapless cell's index can be a fifth from the others'.", "check_against_measurements": {"summary": "Against measurements on chalcogenide films and glasses, this method's mean error, and its root-mean-square error in a change, were: density 3% low and 4% (32 cases, and 1 with no value); Young's modulus 14% low and 20% (32 cases); index 7% high and 11% (18 cases); dielectric constant κ 4% high and 24% (8 cases, and 2 with no value); Tauc gap 22% low and 29% (27 cases). Over amorphous materials of all sorts, they were 1% high and 2% for 50 bond lengths, and 1% high and 13% for 53 coordination numbers. Between like materials the Tauc gap did no better than predicting no change. There were too few cases to judge dielectric constant κ. No formation energy or thermal conductivity was compared.", "properties": {"density": {"bar": "met", "least_change_taken_as_resolved": "10%"}, "Young's modulus": {"bar": "missed, with an error in a change of 20%, against a bar of 13% and 44% for predicting no change", "least_change_taken_as_resolved": "22%"}, "refractive index": {"bar": "missed, with an error in a change of 11%, against a bar of 3.5% and 22% for predicting no change", "least_change_taken_as_resolved": "13%"}, "mean bond length": {"bar": "missed, with an error in a change of 2.7% among films, against a bar of 2% and 22% for predicting no change", "least_change_taken_as_resolved": "4%"}, "mean coordination number": {"bar": "missed, with an error in a change of 13% (15% among films), against a bar of 10% and 69% for predicting no change", "least_change_taken_as_resolved": "17%"}}, "failed": {"Tauc gap, between like materials": "an error in a change of 29%, against a bar of 9% and 24% for predicting no change"}}, "atoms_in_the_cell": {"Ge": 28, "Sb": 40, "Te": 32}, "density_g_per_cm3": 5.88, "youngs_modulus_gpa": 30.543, "mean_coordination": 3.16, "mean_bond_length_angstrom": 2.78, "formation_energy_ev_per_atom": 0.09, "refractive_index": 5.809, "bulk_modulus_gpa": 24.203, "shear_modulus_gpa": 11.842, "hse06_gap_between_levels_at_gamma_ev": 0.342, "failures": ["It gave no response to a field. Its gap in r²SCAN is under 0.25 eV, which is too narrow for a finite field."], "structure_from_the_learned_potential": {"cubic_cell_side_angstrom": 14.514, "positions_angstrom": {"Ge": [[12.681, 8.153, 12.469], [9.194, 1.912, 10.88], [5.159, 2.989, 12.274], [4.988, 0.418, 12.341], [0.053, 9.063, 5.276], [4.381, 2.995, 1.759], [5.842, 0.879, 1.316], [1.316, 8.563, 0.253], [12.898, 5.807, 7.63], [0.568, 0.893, 12.069], [3.447, 3.884, 5.586], [5.577, 3.92, 9.937], [7.655, 1.466, 2.792], [11.131, 4.566, 14.32], [12.669, 1.174, 11.127], [0.351, 10.778, 3.487], [6.788, 5.879, 6.57], [0.663, 2.634, 8.405], [5.552, 1.938, 8.439], [3.399, 3.218, 14.026], [1.388, 13.13, 11.483], [5.743, 4.375, 4.906], [6.366, 1.999, 4.786], [8.484, 13.894, 10.732], [5.148, 8.429, 11.698], [13.52, 7.631, 0.269], [11.056, 1.569, 3.934], [2.04, 13.222, 0.87]], "Sb": [[8.578, 3.749, 1.754], [3.286, 1.685, 7.055], [4.813, 6.171, 8.491], [7.864, 11.248, 11.385], [10.43, 13.379, 8.876], [6.703, 11.639, 14.092], [1.317, 5.989, 3.088], [11.947, 8.966, 1.966], [4.06, 10.493, 6.163], [2.396, 7.651, 5.26], [7.291, 11.505, 3.674], [10.278, 13.285, 1.172], [0.47, 6.807, 11.115], [12.732, 10.273, 9.225], [8.872, 4.526, 7.642], [2.45, 13.517, 9.097], [9.266, 14.113, 3.694], [5.981, 9.254, 8.03], [3.501, 6.28, 11.257], [12.265, 7.817, 4.634], [2.228, 5.548, 7.25], [5.147, 10.779, 10.339], [14.165, 11.367, 6.856], [4.297, 0.239, 4.746], [7.796, 7.515, 4.597], [8.384, 10.88, 7.812], [8.807, 7.51, 13.378], [2.105, 3.188, 3.399], [12.826, 12.473, 2.59], [12.892, 0.806, 5.67], [9.917, 9.176, 9.665], [3.198, 6.877, 1.06], [12.61, 5.143, 3.466], [8.151, 4.422, 10.499], [1.904, 5.318, 13.603], [13.997, 11.163, 11.837], [8.872, 10.772, 1.299], [6.032, 5.086, 2.325], [13.793, 4.991, 0.605], [14.434, 0.321, 3.262]], "Te": [[7.465, 7.511, 10.639], [11.738, 12.467, 5.488], [5.645, 12.862, 6.407], [2.227, 2.358, 10.634], [7.741, 1.56, 6.972], [5.871, 14.23, 9.878], [12.36, 1.845, 1.727], [13.341, 4.264, 9.845], [13.998, 12.864, 14.435], [1.538, 12.713, 4.829], [9.97, 3.945, 4.392], [7.053, 4.391, 13.533], [11.612, 13.158, 11.5], [10.089, 6.88, 1.616], [10.821, 2.024, 12.966], [9.327, 9.842, 5.323], [2.301, 10.458, 1.785], [10.406, 7.006, 7.779], [1.475, 1.491, 14.463], [10.549, 9.802, 13.135], [14.327, 14.406, 8.575], [10.948, 1.711, 8.815], [7.31, 0.199, 13.677], [5.616, 9.112, 3.711], [1.832, 9.294, 12.277], [5.785, 8.774, 14.211], [14.324, 8.017, 8.58], [2.177, 10.748, 8.537], [11.003, 6.051, 12.052], [5.061, 13.001, 2.139], [14.008, 3.659, 5.52], [3.363, 12.443, 13.09]]}}, "structure_relaxed_by_dft": {"cubic_cell_side_angstrom": 14.585, "positions_angstrom": {"Ge": [[12.703, 7.859, 12.63], [9.237, 2.01, 10.872], [5.453, 3.087, 12.514], [4.82, 0.489, 12.481], [0.286, 9.003, 5.067], [4.377, 3.028, 1.818], [5.831, 0.887, 1.532], [1.466, 8.462, 0.144], [12.781, 5.908, 7.563], [0.569, 0.841, 12.24], [3.357, 3.935, 5.694], [5.399, 4.203, 10.214], [7.615, 1.462, 3.067], [11.22, 4.486, 14.484], [12.853, 1.183, 11.071], [0.371, 10.623, 3.149], [6.748, 5.976, 6.583], [0.712, 2.378, 8.484], [5.394, 2.135, 8.766], [3.518, 3.206, 14.085], [1.378, 13.14, 11.564], [5.663, 4.385, 5.029], [6.248, 2.007, 4.998], [8.404, 14.032, 10.877], [5.427, 8.499, 11.744], [13.701, 7.545, 0.314], [11.028, 1.587, 4.123], [2.194, 13.072, 0.858]], "Sb": [[8.593, 3.729, 2.03], [3.22, 1.747, 7.231], [4.838, 6.417, 8.49], [7.988, 11.348, 11.519], [10.438, 13.418, 9.096], [6.696, 11.795, 14.092], [1.495, 5.933, 2.991], [12.043, 8.841, 2.019], [4.134, 10.529, 6.195], [2.663, 7.634, 5.113], [7.291, 11.524, 3.575], [10.247, 13.547, 1.279], [0.021, 6.578, 11.01], [12.856, 10.501, 9.062], [8.795, 4.587, 7.71], [2.486, 13.434, 9.143], [9.257, 14.175, 3.896], [6.248, 9.372, 7.963], [3.377, 6.807, 11.255], [12.553, 7.667, 4.645], [2.253, 5.768, 7.257], [5.304, 10.797, 10.314], [14.364, 11.357, 6.61], [4.116, 0.256, 4.899], [7.837, 7.484, 4.497], [8.604, 11.111, 7.565], [8.949, 7.627, 13.605], [2.157, 3.127, 3.436], [12.657, 12.411, 2.649], [13.088, 0.868, 5.64], [10.152, 9.478, 9.504], [3.284, 6.646, 0.796], [12.617, 5.007, 3.293], [8.069, 4.576, 10.554], [1.886, 5.165, 13.357], [13.887, 11.33, 11.89], [8.907, 10.975, 1.19], [6.043, 5.068, 2.47], [13.953, 4.927, 0.552], [14.279, 0.211, 3.062]], "Te": [[7.753, 7.645, 10.729], [11.832, 12.397, 5.517], [5.558, 12.974, 6.477], [2.212, 2.316, 10.753], [7.552, 1.725, 7.265], [5.837, 14.361, 10.026], [12.172, 2.003, 1.828], [13.129, 4.368, 9.837], [14.189, 12.872, 14.501], [1.521, 12.689, 4.417], [9.958, 3.988, 4.622], [7.015, 4.868, 13.776], [11.745, 13.324, 11.763], [10.133, 6.764, 1.692], [10.965, 2.062, 12.904], [9.447, 9.768, 5.165], [2.538, 10.312, 1.683], [10.323, 7.151, 7.759], [1.649, 1.386, 0.002], [10.864, 9.78, 13.262], [14.457, 14.282, 8.506], [10.905, 1.627, 8.696], [7.196, 0.443, 13.907], [5.693, 9.12, 3.556], [1.848, 9.086, 12.164], [5.871, 8.967, 14.269], [14.263, 8.09, 8.59], [2.29, 10.687, 8.523], [10.899, 5.956, 12.225], [4.967, 13.09, 2.306], [13.932, 3.679, 5.548], [3.458, 12.472, 13.074]]}}, "run_times": ["melt and quench on a learned NEP in LAMMPS, and an anneal on PET-MAD-S 1.6, 6 runs (100 atoms): 703 to 983 s each on 4 vCPUs (Intel Xeon).", "r²SCAN+rVV10 relaxation in VASP, 6 runs (100 atoms): 588 to 993 s each on 16 vCPUs (AMD EPYC).", "r²SCAN response to a field in VASP, with no result, 3 runs: 98 to 243 s each on 16 vCPUs (AMD EPYC).", "r²SCAN+rVV10 elastic constants in VASP, 6 runs (100 atoms): 798 to 1,974 s each on 16 vCPUs (AMD EPYC, Intel Xeon).", "HSE06 levels in VASP, 4 runs (100 atoms): 177 to 261 s each on 16 vCPUs (AMD EPYC).", "r²SCAN optical spectrum in VASP, 4 runs (100 atoms): 386 to 755 s each on 16 vCPUs (AMD EPYC, Intel Xeon).", "r²SCAN response to a field in VASP (100 atoms): 2,443 s on 16 vCPUs (AMD EPYC).", "r²SCAN+rVV10 force constants in VASP (100 atoms): 470 s on 16 vCPUs (Intel Xeon)."]}